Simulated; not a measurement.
{"formula": "BaSr7Cu2Co6O24", "space_group": "Amm2", "property": "electric field gradients and quadrupole couplings", "method": {"name": "r²SCAN+U (U = 2.3 eV on Co)", "program": "dft", "known_error": "In our tests on 74 crystals, none a known magnet or with a U, 83 quadrupole couplings lay typically 10% from the measured ones, but small ones can be far off, and in four salts with nearly degenerate d orbitals Fe's Mössbauer splittings were mostly 1.6 to 3 times too large."}, "notes": ["The gradients are for atoms at rest. Vzz is the tensor's principal value of largest size. A coupling is the size of eQVzz/h, for the isotope's tabulated quadrupole moment Q (Stone, IAEA, INDC(NDS)-0833, 2021). A site's number counts its element's sites in the structure's order.", "The gradients are those of the magnetic state, whose order, uneven filling of the orbitals or slight distortion can give a site a gradient or an asymmetry that the structure's symmetry forbids. Where it makes a site's atoms differ, the largest is given. An NQR line leaves out the hyperfine field of that order, which would split it.", "The remaining notes are on the crystal's structure and ground state.", "r²SCAN binds monovalent Cu in oxides too weakly against divalent Cu and the metal, by about 0.1 eV for each Cu atom in our test against measurement. So it makes Cu₂O unstable against CuO and Cu, though the real one is stable.", "r²SCAN+U can choose the wrong magnetic order, or give one to a crystal that really has none."], "caution": "Some of these results are doubtful; see the notes after them.", "values": {"sites": {"Ba": {"Vzz_1e21_V_per_m2": -1.0, "asymmetry": 0.63, "isotope": "137Ba", "quadrupole_coupling_size_MHz": 5.68, "highest_NQR_line_MHz": 3.02}, "Sr1": {"Vzz_1e21_V_per_m2": 3.43, "asymmetry": 0.55, "isotope": "87Sr", "quadrupole_coupling_size_MHz": 25.3, "highest_NQR_line_MHz": 4.11}, "Sr2": {"Vzz_1e21_V_per_m2": 2.34, "asymmetry": 0.52, "isotope": "87Sr", "quadrupole_coupling_size_MHz": 17.3, "highest_NQR_line_MHz": 2.82}, "Sr3": {"Vzz_1e21_V_per_m2": -0.86, "asymmetry": 0.55, "isotope": "87Sr", "quadrupole_coupling_size_MHz": 6.33, "highest_NQR_line_MHz": 1.03}, "Sr4": {"Vzz_1e21_V_per_m2": 0.96, "asymmetry": 0.82, "isotope": "87Sr", "quadrupole_coupling_size_MHz": 7.05, "highest_NQR_line_MHz": 1.11}, "Sr5": {"Vzz_1e21_V_per_m2": -0.83, "asymmetry": 0.68, "isotope": "87Sr", "quadrupole_coupling_size_MHz": 6.1, "highest_NQR_line_MHz": 0.977}, "Cu": {"Vzz_1e21_V_per_m2": 2.52, "asymmetry": 0.05, "Vzz_axis": "along a (towards a neighbouring O)", "isotope": "63Cu", "quadrupole_coupling_size_MHz": 13.4, "highest_NQR_line_MHz": 6.71}, "Co1": {"Vzz_1e21_V_per_m2": 16.5, "asymmetry": 0.31, "isotope": "59Co", "quadrupole_coupling_size_MHz": 167, "highest_NQR_line_MHz": 35.5}, "Co2": {"Vzz_1e21_V_per_m2": 12.4, "asymmetry": 0.06, "isotope": "59Co", "quadrupole_coupling_size_MHz": 126, "highest_NQR_line_MHz": 27.0}, "O1": {"Vzz_1e21_V_per_m2": 18.9, "asymmetry": 0.05, "isotope": "17O", "quadrupole_coupling_size_MHz": 11.7, "highest_NQR_line_MHz": 3.52}, "O2": {"Vzz_1e21_V_per_m2": 17.1, "asymmetry": 0.24, "isotope": "17O", "quadrupole_coupling_size_MHz": 10.6, "highest_NQR_line_MHz": 3.13}, "O3": {"Vzz_1e21_V_per_m2": 19.3, "asymmetry": 0.01, "isotope": "17O", "quadrupole_coupling_size_MHz": 11.9, "highest_NQR_line_MHz": 3.58}, "O4": {"Vzz_1e21_V_per_m2": 17.4, "asymmetry": 0.23, "isotope": "17O", "quadrupole_coupling_size_MHz": 10.8, "highest_NQR_line_MHz": 3.2}, "O5": {"Vzz_1e21_V_per_m2": 15.3, "asymmetry": 0.29, "isotope": "17O", "quadrupole_coupling_size_MHz": 9.46, "highest_NQR_line_MHz": 2.79}, "O6": {"Vzz_1e21_V_per_m2": 15.5, "asymmetry": 0.31, "isotope": "17O", "quadrupole_coupling_size_MHz": 9.6, "highest_NQR_line_MHz": 2.83}, "O7": {"Vzz_1e21_V_per_m2": 14.5, "asymmetry": 0.25, "isotope": "17O", "quadrupole_coupling_size_MHz": 8.95, "highest_NQR_line_MHz": 2.65}, "O8": {"Vzz_1e21_V_per_m2": 13.9, "asymmetry": 0.03, "isotope": "17O", "quadrupole_coupling_size_MHz": 8.58, "highest_NQR_line_MHz": 2.57}, "O9": {"Vzz_1e21_V_per_m2": 14.2, "asymmetry": 0.25, "isotope": "17O", "quadrupole_coupling_size_MHz": 8.82, "highest_NQR_line_MHz": 2.61}, "O10": {"Vzz_1e21_V_per_m2": 13.8, "asymmetry": 0.05, "isotope": "17O", "quadrupole_coupling_size_MHz": 8.53, "highest_NQR_line_MHz": 2.56}}}, "structure": {"cell": {"a": 7.788, "b": 10.829, "c": 10.796}, "sites": [["Ba", "2a", 0, 0, -0.0006], ["Sr", "2a", 0, 0, 0.4999], ["Sr", "2b", 0.5, 0, -0.0014], ["Sr", "2b", 0.5, 0, 0.5001], ["Sr", "4d", 0, 0.2512, 0.2497], ["Sr", "4e", 0.5, 0.2511, 0.2494], ["Cu", "4c", 0.2509, 0, 0.2501], ["Co", "4c", 0.2512, 0, 0.7487], ["Co", "8f", 0.251, 0.2487, 0.4995], ["O", "2a", 0, 0, 0.2554], ["O", "2a", 0, 0, 0.7409], ["O", "2b", 0.5, 0, 0.2511], ["O", "2b", 0.5, 0, 0.7532], ["O", "4d", 0, 0.2438, 0.5031], ["O", "4e", 0.5, 0.2508, 0.4963], ["O", "8f", 0.2559, 0.1215, 0.6273], ["O", "8f", 0.2505, 0.129, 0.3796], ["O", "8f", 0.2502, 0.1242, 0.8687], ["O", "8f", 0.2549, 0.132, 0.1212]], "relaxed_in": "r²SCAN+U (U = 2.3 eV on Co)", "starting_structure": "a calculated one from the Materials Project"}, "ground_state": {"method": "r²SCAN+U", "program": "dft", "energy_above_hull_meV_per_atom": 98, "magnetic_order": "ferromagnetic"}, "notes_on_the_results": {"notes": ["At Cu, a coarser mesh of k-points changes the gradient by 10%.", "Among the atoms of Cu, Vzz lies along 2 different directions.", "By Löwdin's projections, Cu's d orbitals hold 9.12 electrons, and dxy + dx²−y² − (dxz + dyz)/2 − dz² is +0.10, with z along the axis of Vzz. These counts move charge from anions to cations, so they compare only between sites with like neighbours, and to about 0.03 electron. A positive imbalance makes Vzz more positive, but uneven p orbitals, which aren't counted, often outweigh it.", "At Ba, Sr1, Sr2, Sr3, Sr4, Sr5, Co1, Co2, O1, O2, O3, O4, O5, O6, O7, O8, O9 and O10, a coarser mesh of k-points may change the gradient by up to a quarter, or by 0.04 × 10²¹ V/m² where it is small.", "Where the asymmetry is near 1, Vzz's sign and axis say little.", "The remaining notes are on the crystal's structure and ground state.", "The electrons with a U may settle in several states, and this is the lowest that a search found in this cell.", "The crystal comes out as a metal with its U, which suits insulators: a U favours moments, and an order of charges or orbitals that would open a gap can be missed."]}, "run_times": {"this_property": ["r²SCAN+U single point with electric field gradients, 2 runs (40 atoms, spin-polarised): 4.3 min (240 k-points) and 6.3 min (128 k-points) on 16 vCPUs.", "r²SCAN+U single point (40 atoms, 200 k-points, spin-polarised): 4.5 min on 16 vCPUs (AMD EPYC).", "Together these used 4.0 vCPU-hours."]}}